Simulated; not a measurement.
{"formula": "Na2MgPaS4", "space_group": "P2/m", "property": "effective masses", "method": {"name": "r²SCAN without spin–orbit coupling or phonons, as the bare bands' conductivity masses, averaged over each edge's carriers at 300 K", "program": "The DFT code and BoltzTraP2 26.3.1", "known_error": "Our tests don't cover masses that fail their checks, or that are from a gap under 0.1 eV."}, "notes": ["Carrier masses, by BoltzTraP2 on the DFT code's bands in r²SCAN without spin–orbit coupling, whose gap is 0.05 eV. They are averaged over the carriers in all of a band edge's valleys at 300 K, with one relaxation time. The figures in these notes are only a guide, and aren't given as values.", "Values are capped at 50 mₑ. A heavier mass is only rough, and the interpolation's noise can make it far too light.", "In reality an actinide's 5f bands are much changed by spin–orbit coupling and by correlation, which are left out, so the figures for any edge that is made of them are only a rough guide.", "The remaining notes are on the crystal's structure and ground state.", "Few compounds of Pa have been made, so a missing competing phase is likelier than usual.", "A partly filled 5f shell has several states in r²SCAN, and a calculation can end in one that is up to 0.1 eV per atom above the lowest, with another gap and another ranking of the magnetic orders.", "r²SCAN puts the filled 5f levels of protactinium too high and the empty ones too low, so the real gap may be much wider than r²SCAN's.", "r²SCAN can choose the wrong magnetic order, or give one to a crystal that really has none."], "caution": "Some of these results are doubtful; see the notes after them.", "structure": {"cell": {"a": 6.706, "b": 3.876, "c": 7.025, "beta": 108.33}, "sites": [["Na", "1a", 0, 0, 0], ["Na", "1e", 0.5, 0.5, 0], ["Mg", "1f", 0, 0.5, 0.5], ["Pa", "1g", 0.5, 0, 0.5], ["S", "2m", 0.2353, 0, 0.7177], ["S", "2n", 0.2495, 0.5, 0.2663]], "relaxed_in": "r²SCAN", "starting_structure": "a calculated one from the Alexandria database"}, "values": {"electron_mass_mₑ": null, "hole_mass_mₑ": null}, "ground_state": {"method": "r²SCAN", "program": "dft", "energy_above_hull_meV_per_atom": 36, "magnetic_order": "antiferromagnetic", "kind_of_order_is_decided_in_this_method": false}, "notes_on_the_results": {"notes": ["Electrons: 3.54 mₑ along b, 7.82 along a and 3700 normal to the ab plane, with a harmonic mean of 7.31. Their density-of-states mass, with all bands and valleys, is 8.69 mₑ. At the edge's own wavevector, the next band of its spin lies 0.14 eV higher. Among the states within 0.1 eV of the edge, that vertical distance falls to about 0.06 eV.", "Holes: 0.17 mₑ along b, 3.66 at 16° from the normal to the bc plane and 14.9 at 16° from c, with a harmonic mean of 0.47. Their density-of-states mass, with all bands and valleys, is 1.38 mₑ. At the edge's own wavevector, the next band of its spin lies 2.85 eV lower. Among the states within 0.1 eV of the edge, that vertical distance falls to about 2.72 eV.", "The magnetic cell is twice as large as the crystal's primitive cell. That folds the bands, so the next band can be the same one, brought from another wavevector.", "With a gap under 0.1 eV the masses are unsure, since a slight error in the levels could close it, or change a light mass greatly.", "The remaining notes are on the crystal's structure and ground state.", "The ground state's moments on protactinium are the spins alone, without the orbital moments that spin–orbit coupling brings. The real moments on protactinium, and their order, may be quite different, or they may vanish.", "The magnetic order is undecided, since the lowest states are too close to rank with confidence."]}, "run_times": {"this_property": ["r²SCAN single point with band energies, 7 runs (16 atoms, 252 k-points, spin-polarised): from 19 s (bands at 168 k-points) to 80 s (bands at 251 k-points) on 16 vCPUs, summing to 6.3 min.", "BoltzTraP2, band interpolation and Boltzmann transport (16 atoms, 14 bands, 604 irreducible k-points): 29 s on 4 vCPUs (AMD EPYC).", "Together these used 1.7 vCPU-hours."]}}